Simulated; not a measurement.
{"formula": "KTlCdF6", "space_group": "P312", "property": "refractive index and optical absorption", "method": {"name": "r²SCAN by independent particles, moved to HSE06's gap, without excitons, local fields, phonons or spin–orbit coupling", "program": "dft", "known_error": "In our tests on 54 crystals with direct gaps over 1.2 eV, it missed the refractive index measured below the gap by 3% on average, while Abbe numbers were about a quarter too high, and absorption near the edge was often only half the measured."}, "notes": ["If p, d or f levels of Tl form a band edge, spin–orbit coupling mixes them, which can brighten a weak or forbidden transition, though not one that parity forbids, and can shrink the spread between polarisations.", "The onsets rest on HSE06's gap, which is too narrow in such halides, and leave out excitons, which lower a real edge and so take back part of that error. In our tests on five, that gap lay from 1.5 eV under the measured edge of absorption to 0.3 above it.", "The remaining notes are on the crystal's structure and ground state.", "The gap of a halide in r²SCAN is typically 25 to 35% too narrow, by our tests."], "values": {"refractive_index_at_long_wavelengths": 1.48, "electronic_permittivity": 2.18, "refractive_index_at_589_nm": 1.49, "refractive_index_at_589_nm_by_polarisation": {"across c": 1.5, "along c": 1.47}, "birefringence_at_long_wavelengths": 0.034, "birefringence_at_589_nm": 0.036, "abbe_number": 51, "onset_of_direct_absorption_at_1_per_μm_eV": 5.67, "onset_above_band_gap_eV": 0.54, "onset_of_direct_absorption_at_10_per_μm_eV": 6.2, "direct_absorption_at_589_nm_per_μm": 0, "efficiency_of_an_ideal_solar_cell_0.5_μm_thick_by_direct_absorption_percent": 0.0}, "structure": {"cell": {"a": 5.935, "c": 5.388}, "sites": [["K", "1a", 0, 0, 0], ["Tl", "1d", "1/3", "2/3", 0.5], ["Cd", "1f", "2/3", "1/3", 0.5], ["F", "6l", 0.0075, 0.3709, 0.7133]], "relaxed_in": "r²SCAN", "starting_structure": "a calculated one from the Alexandria database"}, "ground_state": {"method": "r²SCAN", "program": "dft", "energy_above_hull_meV_per_atom": 53, "magnetic_order": "none"}, "notes_on_the_results": {"notes": ["Every transition is moved up by 1.37 eV, which makes the least direct gap 5.31 eV, as in HSE06. The band gap in HSE06 is 5.13 eV, and without phonons nothing is absorbed between the two.", "The transition across r²SCAN's least direct gap, at Γ, is weak: its Kane energy 2|p|²/m is 0.02 eV, as a mean over polarisations (0.03 across c and 0.00 along c). That is summed over the 2 transitions within about 0.03 eV of the lowest. The first transition at that point whose mean Kane energy is 1 eV or more lies 0.81 eV higher.", "Direct absorption that is under 1 per μm, but can still matter in a thick piece, begins at the least direct gap of 5.31 eV.", "Some polarisation reaches 1 per μm at 5.60 eV, and at 5.98 eV all of them do, a spread of 0.39 eV. By axis, it is first reached at 5.60 eV across c and 5.98 eV along c.", "Up to 12 eV, the mean ε₂, smoothed by 0.1 eV, has peaks of 1.5 at 7.5 eV, 2.1 at 8.3 eV and 1.3 at 11.4 eV."]}, "run_times": {"this_property": ["HSE06 single point with band energies (9 atoms, 4×4×4 k-mesh, bands at 2 k-points): 34 s on 16 vCPUs (Intel Xeon).", "r²SCAN single point with independent-particle optics (9 atoms, 150 k-points, 75 bands, k·p interpolation between the k-points): 58 s on 4 vCPUs (Intel Xeon).", "r²SCAN single point with independent-particle optics (9 atoms, 150 k-points, 1 k-point for the optics, 19 empty bands): 18 s on 4 vCPUs (Intel Xeon).", "Together these used 14 vCPU-minutes."]}}